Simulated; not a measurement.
{"formula": "CoInCl6", "space_group": "C2", "property": "relaxed structure and formation energy", "method": {"name": "r²SCAN+U+rVV10 (U = 2.3 eV on Co)", "program": "dft", "known_error": "On oxides and halides with a U in our tests, it missed measured formation enthalpies by 0.03 eV per atom and volumes by 2% on average. Its competing phases and elements may have used any of our builds. Put on one zero, their energies agreed within 0.13 meV per atom in nine of ten, but about one magnetic run in fifty ended in another state."}, "notes": ["The hull is built from a list of measured and predicted phases of these elements, in the same method. Most of those were relaxed by a learned potential and then loosely by DFT, which in a few left the potential's cell as it was.", "The energies of the metals with a U, and of O₂, F₂ and Cl₂, each have a shift that is fitted to measured formation enthalpies.", "A label such as Cl1 counts that element's sites, in the structure's order.", "Through its 6 Cl, Co shares edges with 3 In. Through its 6 Cl, In shares edges with 3 Co.", "The formation energy is relative to Co's fitted energy, fcc In and Cl₂'s fitted energy.", "Our list of phases has no other structure of this formula, so none was compared.", "In a compound of low-spin Fe, Co or Ni without moments, the gap in r²SCAN+U+rVV10 can be too wide as well as too narrow."], "structure": {"cell": {"a": 6.122, "b": 10.575, "c": 6.083, "beta": 109.16}, "sites": [["Co", "2a", 0, 0, 0], ["In", "2a", 0, 0.3331, 0], ["Cl", "4c", 0.221, 0.1506, 0.2352], ["Cl", "4c", 0.2251, 0.9987, 0.7708], ["Cl", "4c", 0.2275, 0.851, 0.2334]], "relaxed_in": "r²SCAN+U+rVV10 (U = 2.3 eV on Co)", "before_relaxation": {"source": "a calculated one from the Open Quantum Materials Database", "space_group": "C2", "cell": {"a": 6.212, "b": 10.744, "c": 6.297, "beta": 109.19}, "sites": [["Co", "2a", 0, 0, 0], ["In", "2a", 0, 0.3332, 0], ["Cl", "4c", 0.2161, 0.1488, 0.2253], ["Cl", "4c", 0.2205, 0.9968, 0.778], ["Cl", "4c", 0.2266, 0.8544, 0.2248]]}}, "values": {"formation_energy_eV_per_atom": -1.028, "energy_above_hull_meV_per_atom": 58, "band_gap_eV": 2.32, "gap_is_direct": false, "least_direct_gap_eV": 2.48, "density_g_per_cm3": 3.45, "volume_Å3_per_atom": 23.25, "magnetic_order": "none", "dimensions_of_bonding": 2, "is_polar": true, "nearest_neighbours_Å": {"Co–Cl": 2.26, "In–Cl": 2.51}, "neighbours": {"Co": "6 Cl (2 at 2.26 and 4 at 2.27 Å) [CoCl₆ octahedron]", "In": "6 Cl (2 at 2.51, 2 at 2.52 and 2 at 2.53 Å) [InCl₆ octahedron, angles 79 to 95°]", "Cl1": "1 Co at 2.27 Å and 1 In at 2.52 Å (Co–Cl–In 95°)", "Cl2": "1 Co at 2.26 Å and 1 In at 2.51 Å (Co–Cl–In 95°)", "Cl3": "1 Co at 2.27 Å and 1 In at 2.53 Å (Co–Cl–In 95°)"}, "shortest_distances_of_other_pairs_Å": {"Co–In": 3.52}, "lowest_mixture_of_other_formulas": [{"formula": "InCl3", "space_group": "C2/m", "share_of_atoms": 0.5, "formation_energy_eV_per_atom": -1.377, "structure_is_by_analogy": true}, {"formula": "CoCl2", "space_group": "R-3m", "share_of_atoms": 0.375, "formation_energy_eV_per_atom": -1.06, "structure_is_from": "the Materials Project"}, {"formula": "Cl2", "share_of_atoms": 0.125}], "energy_above_that_mixture_meV_per_atom": 58}, "notes_on_the_results": {"notes": ["DFT reaches this structure both by itself and after a learned potential has taken the relaxation's first steps. No distortion of lower symmetry was looked for, except any that an order of spins or orbitals brings, so the crystal may be unstable against one.", "The strongest bonds, judged by their lengths, form layers, and the shortest contact between those is Cl–Cl at 3.53 Å.", "This is the lowest state found from five collinear starts. With the two compared states relaxed and with the full k-points, this state lies 130 meV per Co below parallel spins. Of the final runs with clear moments, the lowest is antiferromagnetic, with moments of up to 3.0 μB, and lies 128 meV per Co above the ground state.", "Occupations of the d shells' natural orbitals, out of 1 for each spin, with U = 2.3 eV on Co: Co, 0.99 × 3, 0.39, 0.38 in both spins.", "A run that starts from free atoms' orbitals, with high parallel spins, ends instead in another insulating state with moments of 2.9 μB. That lies 89 meV per atom above the lowest state that a search of the orbitals finds, with both on a starting guess that a learned potential had relaxed and DFT hadn't.", "The band gap is indirect, from the zone-boundary point k = (0, 1, 0) to the zone-boundary point k = (0, 1, 0.5). The least direct gap lies at the zone-boundary point k = (0.5, 0.5, −0.5). Here k is in the reciprocal axes of the conventional cell."]}, "run_times": {"relaxation_and_ground_state": ["The learned potential PET-OMat, first guess at the structure, which DFT may not use (8 atoms): 8 s on 4 vCPUs (AMD EPYC).", "r²SCAN+U+rVV10 single point, 10 runs (8 atoms): from 9 s (36 k-points, light settings) to 67 s (60 k-points, spin-polarised) on 4 vCPUs (Intel Xeon), summing to 6.3 min.", "r²SCAN+U+rVV10 single point, 3 runs (16 atoms, spin-polarised, light settings): from 13 s (50 k-points) to 27 s (48 k-points) on 16 vCPUs (Intel Xeon), summing to 65 s.", "r²SCAN+U+rVV10 search for the lowest filling of the orbitals, 3 runs (8 atoms, 18 k-points, spin-polarised, light settings): 5.9 to 7.3 min each on 4 vCPUs (Intel Xeon), summing to 19 min.", "r²SCAN+U+rVV10 relaxation, 11 runs: from 18 s (16 atoms, 32 k-points, spin-polarised, 2 steps) to 89 s (16 atoms, 108 k-points, spin-polarised, 2 steps) on 16 vCPUs, summing to 5.8 min.", "r²SCAN+U+rVV10 single point with band energies (8 atoms, 6×6×6 k-mesh, bands at 94 k-points): 17 s on 16 vCPUs (Intel Xeon).", "r²SCAN+U+rVV10 single point with band energies (8 atoms, 6×6×6 k-mesh, bands at 18 k-points): 30 s on 4 vCPUs (Intel Xeon).", "Together these used 3.7 vCPU-hours."]}}